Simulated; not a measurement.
{"formula": "Ca2TiSiO6", "space_group": "Fm-3m", "property": "core-level binding energy in X-ray photoemission", "of": {"line": "Si 2p3/2"}, "method": {"name": "HSE06 without the valence electrons' spin–orbit coupling, with a core electron taken out of one atom in a supercell of 80 atoms, and the valence electrons relaxed (ΔSCF)", "program": "dft", "known_error": "In our tests without moments, this calculation in HSE06 missed 25 measured lines of B to Ti by 0.45 eV on average, mostly on the low side."}, "notes": ["The hole leaves the supercell charged. The DFT code adds 0.48 eV for its periodic images, with the electrons' permittivity of 4.6 that it gives in r²SCAN.", "Counted from the valence band's top, an energy tells as much of that top as of the atom's charge, and a spectrum that is counted from the Fermi level would lie higher.", "The energies are the calculation's own, with no measured line to set their scale. In the supercell, the DFT code's search for a lower state of the electrons was off. Satellites, vibrations and surfaces are left out.", "The remaining notes are on the crystal's structure and ground state.", "The measured crystal that matches it was made under high pressure, and may be only metastable at normal pressure.", "The gap in r²SCAN is typically 20 to 30% too narrow, by our tests."], "structure": {"cell": {"a": 7.413}, "sites": [["Ca", "8c", 0.25, 0.25, 0.25], ["Ti", "4a", 0, 0, 0], ["Si", "4b", 0.5, 0.5, 0.5], ["O", "24e", 0.2605, 0, 0]], "relaxed_in": "r²SCAN", "starting_structure": "a measured one from the Crystallography Open Database"}, "values": {"binding_energy_from_the_valence_band_top_eV": 99.29, "counted_from": "the valence band's top"}, "ground_state": {"method": "r²SCAN", "program": "dft", "energy_above_hull_meV_per_atom": 82, "magnetic_order": "none"}, "notes_on_the_results": {"notes": ["The same calculation in plain r²SCAN gives 101.75 eV. Part of that difference is the core's own, and alike in all of the element's crystals."]}, "run_times": {"this_property": ["HSE06 single point (10 atoms, 4×4×4 k-mesh): 9 s on 16 vCPUs (AMD EPYC).", "r²SCAN DFPT permittivity and Born charges with their ground state (10 atoms, 6×6×6 k-mesh, further k-points of its own for the field's response): 12 s on 4 vCPUs (AMD EPYC).", "pydefect, image-charge correction: 2 s on 4 vCPUs (AMD EPYC).", "HSE06 ΔSCF core-level binding energy from a ground state and a spin-polarised core-hole run (80 atoms, 2×2×2 k-mesh): 15 min on 16 vCPUs (AMD EPYC).", "r²SCAN single point (10 atoms, 4×4×4 k-mesh): 4 s on 4 vCPUs (AMD EPYC).", "r²SCAN ΔSCF core-level binding energy from a ground state and a spin-polarised core-hole run (80 atoms, 2×2×2 k-mesh): 36 s on 16 vCPUs (AMD EPYC).", "Together these used 4.1 vCPU-hours."]}}